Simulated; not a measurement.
{"formula": "C22H18O8Zn", "space_group": "C2", "property": "orbital make-up of the electronic states", "method": {"name": "r²SCAN+rVV10, with Löwdin's projections of the states", "program": "our DFT code", "known_error": "In our tests on 61 crystals, our DFT code and VASP agreed within 0.05 eV on a centre and 1 point on a share nine times in ten, but another choice of orbitals often changes a share by 10 to 60% of itself, and typically moves a centre by 0.1 eV, or by 0.3 for an early metal's d and 0.7 for a metal's p."}, "notes": ["Our DFT code projects the states on free atoms' orbitals, made orthogonal by Löwdin's method, and our own script averages over energy, so counts and shares are approximate.", "A shell's centre is the mean energy of the middle 80% of its filled states, over all its element's atoms, and its marks are the means around their 10% and 90% points. Its count includes its share of the bonds, so a formally empty shell has one too.", "In our tests against measurement (in arXiv:1505.05245 and arXiv:2007.11150), r²SCAN put the d states of Zn and Cd 1.6 to 3.2 eV too high.", "Energies are from the valence-band top, and states are counted down to −12 eV, or −17 for Zn 3d. A shell may have gaps between its marks, so its centre is a mean and needn't be a level. Weight in a distant band can pull a mark far out, and the centre too.", "The shares of the highest filled and the lowest empty state are means over any states that are degenerate with them. Those within 0.3 eV can differ, since a flatter band nearby can outweigh that state.", "The rest of the states lies in shells that aren't named, such as most elements' outer s, or in no orbital, as between the atoms. Most metals' empty p shells aren't projected on, so their neighbours' counts and shares take in part of that weight.", "The remaining notes are on the crystal's structure and ground state.", "In a crystal of molecules, the gap in r²SCAN+rVV10 was typically 35 to 45% narrower than by G₀W₀ in our tests."], "caution": "Some of these results are doubtful; see the notes after them.", "structure": {"cell": {"a": 15.258, "b": 5.462, "c": 11.689, "beta": 95.84}, "sites": [["Zn", "2a", 0, -0.0092, 0], ["H", "4c", 0.0115, 0.6781, 0.72], ["H", "4c", 0.0252, 0.0353, 0.5953], ["H", "4c", 0.0597, 0.6022, 0.119], ["H", "4c", 0.1197, 0.3411, 0.5094], ["H", "4c", 0.1408, 0.7733, 0.0881], ["H", "4c", 0.1503, 0.5269, 0.3046], ["H", "4c", 0.1646, 0.1707, 0.1777], ["H", "4c", 0.2037, 0.2221, 0.9413], ["H", "4c", 0.2189, 0.8354, 0.4403], ["C", "4c", 0.0621, 0.3248, 0.8688], ["C", "4c", 0.0822, 0.6784, 0.7423], ["C", "4c", 0.0963, 0.0328, 0.6149], ["C", "4c", 0.1191, 0.5055, 0.8189], ["C", "4c", 0.1339, 0.8532, 0.6923], ["C", "4c", 0.1486, 0.2023, 0.5679], ["C", "4c", 0.2122, 0.5044, 0.8472], ["C", "4c", 0.2272, 0.8507, 0.7222], ["C", "4c", 0.221, 0.5285, 0.3277], ["C", "4c", 0.2407, 0.1997, 0.5971], ["C", "4c", 0.2354, 0.174, 0.1999], ["O", "4c", 0.0202, 0.3387, 0.1458], ["O", "4c", 0.0778, 0.7702, 0.0985], ["O", "4c", 0.0993, 0.1509, 0.9306], ["O", "4c", 0.2506, 0.3376, 0.9224]], "relaxed_in": "r²SCAN+rVV10", "starting_structure": "a measured one from the Crystallography Open Database"}, "values": {"filled_shells": {"Zn 3d": {"electrons_per_atom": 10.0, "centre_eV": -5.31, "lower_mark_eV": -6.9, "upper_mark_eV": -3.4}, "H 1s": {"electrons_per_atom": 0.6, "centre_eV": -6.65, "lower_mark_eV": -10.3, "upper_mark_eV": -3.4}, "C 2p": {"electrons_per_atom": 2.7, "centre_eV": -5.2, "lower_mark_eV": -10.0, "upper_mark_eV": -1.3}, "O 2p": {"electrons_per_atom": 4.8, "centre_eV": -4.9, "lower_mark_eV": -9.1, "upper_mark_eV": -1.9}}, "shares_within_0.3_eV_of_the_valence_band_top_percent": {"C 2p": 87, "O 2p": 12, "the rest": 1}, "shares_within_0.3_eV_of_the_conduction_band_bottom_percent": {"C 2p": 84, "O 2p": 11, "the rest": 4}, "shares_of_the_highest_filled_state_percent": {"C 2p": 91, "O 2p": 8, "the rest": 1}, "shares_of_the_lowest_empty_state_percent": {"C 2p": 84, "O 2p": 12, "H 1s": 1, "the rest": 4}}, "ground_state": {"method": "r²SCAN+rVV10", "program": "our DFT code", "energy_above_hull_meV_per_atom": 152, "magnetic_order": "none"}, "notes_on_the_results": {"notes": ["What a shell has below the lowest energy that is counted, as in the 2s bands of N, O and F, is left out, so its count can be short. That limit may run through a band here, so the marks and centres of H 1s may depend on it.", "The remaining notes are on the crystal's structure and ground state.", "Its volume ends 10% smaller and its cell's c ends 8% shorter than in the measured structure from which it began. The calculation leaves out thermal and zero-point expansion."]}, "run_times": {"this_property": ["Our DFT code, r²SCAN+rVV10 single point with density of states (49 atoms, 75 k-points, 605-point k-mesh for the density of states): 3.0 min on 16 vCPUs (AMD EPYC)."]}}